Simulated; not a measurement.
{"formula": "Gd3NbO7", "space_group": "C222_1", "property": "relaxed structure and formation energy", "method": {"name": "r²SCAN", "program": "dft", "known_error": "On oxides and halides in our tests, it missed measured formation enthalpies by 0.07 eV per atom and volumes by 1% on average. Its competing phases and elements may have used one too. Put on one zero, their energies agreed within 0.13 meV per atom in nine of ten, but about one magnetic run in fifty ended in another state."}, "notes": ["A learned potential took the relaxation's first steps, and DFT finished it. No distortion of lower symmetry was looked for, except any that an order of spins or orbitals brings, so the crystal may be unstable against one.", "The hull is built from a list of measured and predicted phases of these elements, in the same method. Most of those were relaxed by a learned potential and then loosely by DFT, which in a few left the potential's cell as it was.", "In our tests the cohesive energies of 22 transition metals missed by 0.4 eV per atom on average, and a compound carries its elements' errors in proportion.", "A label such as Gd1 counts that element's sites, in the structure's order.", "The formation energy is relative to ferromagnetic hcp Gd, bcc Nb and O₂ molecules.", "In a wide-gap oxide of Ti, V, Nb, Ta, Mo or W, the gap in r²SCAN is typically 0 to 15% below the measured edge of absorption, by our tests.", "r²SCAN can choose the wrong magnetic order, or give one to a crystal that really has none."], "caution": "Some of these results are doubtful; see the notes after them.", "structure": {"cell": {"a": 7.6, "b": 10.618, "c": 7.522}, "sites": [["Gd", "4a", 0.0347, 0, 0], ["Gd", "8c", 0.2325, 0.2685, 0.7593], ["Nb", "4a", 0.5023, 0, 0], ["O", "4b", 0, 0.1288, 0.25], ["O", "4b", 0, 0.5654, 0.25], ["O", "4b", 0, 0.8612, 0.25], ["O", "8c", 0.1763, 0.373, 0.0439], ["O", "8c", 0.2041, 0.3778, 0.4772]], "relaxed_in": "r²SCAN", "before_relaxation": {"source": "a calculated one from the Materials Project", "space_group": "C222_1", "cell": {"a": 7.606, "b": 10.647, "c": 7.553}, "sites": [["Gd", "4a", 0.0325, 0, 0], ["Gd", "8c", 0.2327, 0.2683, 0.7593], ["Nb", "4a", 0.502, 0, 0], ["O", "4b", 0, 0.1288, 0.25], ["O", "4b", 0, 0.5678, 0.25], ["O", "4b", 0, 0.8615, 0.25], ["O", "8c", 0.179, 0.3726, 0.0445], ["O", "8c", 0.2057, 0.3772, 0.4772]]}}, "values": {"formation_energy_eV_per_atom": -3.56, "energy_above_hull_meV_per_atom": 0, "cohesive_energy_eV_per_atom": 7.05, "band_gap_eV": 3.24, "gap_is_direct": false, "least_direct_gap_eV": 3.46, "density_g_per_cm3": 7.4, "volume_Å3_per_atom": 13.8, "magnetic_order": "antiferromagnetic", "kind_of_order_is_decided_in_this_method": false, "net_moment_μB_per_formula_unit": 0.0, "dimensions_of_bonding": 3, "is_polar": false, "nearest_neighbours_Å": {"Nb–O": 1.92, "Gd–O": 2.24}, "neighbours": {"Gd1": "8 O (6 at 2.34 to 2.40 and 2 at 3.06 Å) [distorted GdO₈ cube]", "Gd2": "7 O at 2.24 to 2.50 Å", "Nb": "6 O (2 at 1.92, 2 at 2.00 and 2 at 2.04 Å) [NbO₆ octahedron, angles 80 to 98°]", "O1 and O3": "4 Gd at 2.24 to 2.40 Å", "O2": "2 Nb at 2.00 Å (139° apart) and 2 Gd at 2.50 Å", "O4": "1 Nb at 1.92 Å and 3 Gd (1 at 2.32, 1 at 2.45 and 1 at 3.06 Å)", "O5": "1 Nb at 2.04 Å and 3 Gd (1 at 2.31, 1 at 2.38 and 1 at 2.43 Å)"}, "shortest_distances_of_other_pairs_Å": {"Gd–Nb": 3.52, "Gd–Gd": 3.54, "Nb–Nb": 3.76}, "lowest_mixture_of_other_formulas": [{"formula": "GdNbO4", "space_group": "C2/c", "share_of_atoms": 0.545, "formation_energy_eV_per_atom": -3.412, "structure_is_from": "the Materials Project"}, {"formula": "Gd2O3", "space_group": "Ia-3", "share_of_atoms": 0.455, "formation_energy_eV_per_atom": -3.722, "structure_is_from": "the Materials Project"}], "energy_above_that_mixture_meV_per_atom": -7}, "notes_on_the_results": {"notes": ["Through its 8 O, Gd1 shares edges with 10 Gd and 2 Nb. Through its 7 O, Gd2 shares edges with 7 Gd and 2 Nb, and corners with 1 Gd and 2 Nb. Through its 6 O, Nb shares edges with 6 Gd, and corners with 4 Gd and 2 Nb (Nb–O–Nb 139°).", "Another structure of this formula, one from the Materials Project in space group Cmcm, lies 4 meV per atom above the crystal, which counts as a tie, and has nearly the same volume.", "The relaxed crystal is itself among the listed phases, one from the Materials Project, and the Materials Project or the COD lists a sample in its space group.", "The magnetic order is undecided, since the lowest states are too close to rank with confidence.", "The gap depends on the order: in r²SCAN and on the same k-points, another state, with a net moment of 7.0 μB per formula unit, has a gap that is 0.16 eV narrower.", "The band gap is indirect, from the zone-boundary point k = (0, 1, 0) to Γ. The least direct gap lies at Γ. Here k is in the reciprocal axes of the conventional cell."]}, "run_times": {"relaxation_and_ground_state": ["r²SCAN single point, 10 runs (22 atoms, spin-polarised): from 22 s (36 k-points) to 30 s (36 k-points, light settings) on 4 vCPUs (AMD EPYC), summing to 4.2 min.", "r²SCAN single point, 13 runs (spin-polarised): from 9 s (22 atoms, 36 k-points, light settings) to 30 s (22 atoms, 128 k-points) on 16 vCPUs (AMD EPYC), summing to 3.7 min.", "r²SCAN relaxation (22 atoms, 36 k-points, spin-polarised, 6 steps): 19 s on 16 vCPUs (AMD EPYC).", "r²SCAN single point with band energies, 2 runs (22 atoms, 128 k-points, spin-polarised): 23 s (bands at 10 k-points) and 65 s (bands at 74 k-points) on 16 vCPUs (AMD EPYC).", "Together these used 1.7 vCPU-hours."]}}